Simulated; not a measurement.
{"step": "Al(CH3CH(CH2)CH3)I2* → AlI2* + CH3CH(CH2)CH3*", "abbreviations": {"CH3CH(CH2)CH3": "isobutyl, C4H9"}, "face": "D0₂₃-ZrAl₃(110)", "about": "Part of a network of reactions for the thermal atomic layer deposition of ZrAl3 on itself. The slab was cut from the crystal at rev-vdW-DF2's lattice (a = 4.007, c = 17.296 Å), and is 8.6 Å thick, with its lowest 57% of atoms held and Al outermost. In rev-vdW-DF2 it had the lowest surface energy of 26 endings of 5 low-index faces that aren't polar, each in its smallest cell, at chemical potentials midway between those of the film's equilibria with its two neighbouring solids. In rev-vdW-DF2's tests of this slab with Cl, CO and an adatom, a finer k-mesh than the energies' moved an energy of adsorption by up to 0.03 eV (1.9%), a wider cell (where the site was the same) by 0.01 eV (0.7%), and more held layers by 0.05 eV (3.6%), where the percentages are of those energies' mean size. The film is taken to be this form of the crystal, though it may grow in another, or be amorphous.", "method": "Plane-wave PAW DFT in our DFT code. rev-vdW-DF2 made the structures and vibrations, from starts that learned potentials proposed, and r²SCAN+rVV10, optB88-vdW and RPBE are single points on those structures. optB88-vdW is close kin to rev-vdW-DF2, so their agreement shows little, and RPBE has no dispersion, so it binds large fragments too weakly. A star marks what is adsorbed. Each fragment is alone in its cell on a clean face, where a film that grows is crowded and rough. Energies are electronic, with no zero-point energy unless they say so. The slab is Al66Zr18, with its lowest 48 atoms held, in a cell of 1.47 nm² by 27.5 Å, with a dipole correction. Its k-mesh is 2×2 shifted for structures and 3×3 shifted for energies, which are extrapolated from a Gaussian smearing of 0.2 eV. Each energy had a search for lower electronic states. rev-vdW-DF2's also tested for a magnet, and the other methods have spin only where it found one. Wavenumbers are with the slab held still, so by the reduced mass the stretch of a bond to one of its atoms is too low, by up to about half where that atom is much the lighter. Reactants and products are each at their lowest found, and apart, from runs that aren't among those timed here. Free molecules and solids were relaxed in rev-vdW-DF2 too, in cells and meshes of their own, and each method has one cutoff for them and the slab. Atoms count as bonded within 1.22 times the sum of their covalent radii plus 0.1 Å, and hollows of different stacking aren't told apart.", "search": "The learned potential PET-MAD began 18 scans and 40 guesses with the bonds half made, and refined the lowest, which it also tried at 24 other places. Another learned potential climbed from 32 copies of the lowest tops. DFT tried 4 of the lowest paths, and a lower one may exist. Moves between sites and conformers are taken to be faster than the step. One calculator jumped between all these structures, which is the likely cause of any warning on its trajectory's energy.", "known_errors": ["Against 15 barriers of small molecules on Ru, Rh, Ir and NiAl, derived from measurements (three are those of functionals that match molecular beams, one of them RPBE), the mean absolute error was 0.41 eV (46% of the mean size) in rev-vdW-DF2, 0.50 (55%) in r²SCAN+rVV10, 0.35 (39%) in optB88-vdW and 0.16 (18%) in RPBE. On average rev-vdW-DF2 put the 7 from the gas 0.56 eV (77%) too low, the 5 splittings on the surface 0.29 eV (31%) too low and the 3 recombinations 0.28 eV (22%) too high. In rev-vdW-DF2, 29 differences between them of over 0.2 eV (0.87 on average) were 58% off, and 86% had the right sign. So rev-vdW-DF2 missed our pass mark (0.2 eV and 25%, with differences under 50% off and 85% right in sign). RPBE met it. Trends between faces are barely tested. No measured case had a halogen, a precursor or a large ligand, or was on Mo or a silicide.", "In all 26 whole reactions that were checked against tabulated enthalpies (of metal halides, carbonyls and RuO₄), all four methods put the way from the gaseous precursor to the film too far uphill, by a mean 1.6 to 1.9 eV a molecule (47% to 57% of the mean size). Their spread doesn't show this error, and how it's shared among the steps is unknown.", "A random 162 steps were searched again on PET-MAD alone, about three times as hard and from another seed. In rev-vdW-DF2 its top was over 0.1 eV lower (about 14% of a typical barrier) in 24, and that much higher in 11. Only 10 of the lower ones were converged saddles that lead to the products, and those were at most 0.5 eV lower.", "As a test of the program alone, VASP made r²SCAN+rVV10 single points on the same structures for 1099 steps of smaller fragments without spin. Its barriers differed from our DFT code's by a mean 0.004 eV (0.6% of their mean size), and by at most 0.03."], "outcome": "On the lowest proposed path DFT found no saddle, and its start relaxed straight to the products. The top is no stationary point: DFT relaxed it with its reacting coordinates held where PET-MAD's path was highest, and with springs on any other bond within the adsorbate that was about to part.", "top_above_the_free_molecule_eV": {"rev-vdW-DF2": -2.09, "r²SCAN+rVV10": -2.17, "optB88-vdW": -2.06, "RPBE": -0.77, "range": "1.40 eV, 79% of their mean size (0.11 eV without RPBE)", "signs": "agree"}, "rates": {"about": "By transition-state theory, at kT/h over the highest in free energy of the top and the two sides, with no tunnelling, diffusion or count of equivalent paths. Where two fragments meet, a constant is per site, and is to be multiplied by both coverages. The adsorbate's atoms vibrate harmonically on a rigid slab, with imaginary modes and those under 50 cm⁻¹ raised to that, which understates the entropy of what is loosely bound.", "°C": [200, 300, 400], "backward": {"rev-vdW-DF2_zero_point_change_to_the_top_eV": 0.02, "rev-vdW-DF2_prefactor_over_the_top_at_300_°C_per_s": "8.5e+11", "log10_rate_constant_per_s": {"rev-vdW-DF2": [10.8, 11.0, 11.1], "r²SCAN+rVV10": [11.3, 11.4, 11.5], "optB88-vdW": [10.7, 10.9, 11.1], "RPBE": [8.5, 9.1, 9.5], "range": [2.8, 2.3, 2.0], "range_without_RPBE": [0.6, 0.5, 0.4]}}}, "in_rev-vdW-DF2": {"apart": {"AlI2*": "Al to 4 Al and 1 Zr; I to 1 Al (×2)", "CH3CH(CH2)CH3*": "C to 1 Al"}, "along_the_path": {"top": {"eV_against_the_top_on_the_structures_mesh": 0.0, "parting_Al1–C2_Å": 2.56, "bonded": "Al to 3 Al and 1 Zr; C to 1 Al; I to 1 Al (×2)"}, "after": {"eV_against_the_top_on_the_structures_mesh": -0.13, "parting_Al1–C2_Å": 3.4, "bonded": "Al to 4 Al and 1 Zr; C to 1 Al; I to 1 Al (×2)"}}, "at_the_top": {"bonds_to_the_slab_Å": {"Al1–Al(s)": [2.68, 2.89, 3.05], "Al1–Zr(s)": [2.76], "C2–Al(s)": [2.1], "I15–Al(s)": [2.96], "I16–Al(s)": [2.97]}, "own_bonds_Å": {"C2–C5": 1.55, "C5–C7": 1.53, "C5–C11": 1.53, "Al1–I15": 2.71, "Al1–I16": 2.66}, "bader_charge_e": -1.34, "bader_charges_e": {"Al1": 0.85, "C2": -0.75, "C5": 0.07, "C7": 0.03, "C11": 0.01, "I15": -0.69, "I16": -0.71}, "work_function_eV": {"clean": 4.21, "with_it": 4.26}, "d_band_centre_of_the_bonded_atoms_when_clean_eV": 1.24, "largest_move_of_a_slab_atom_Å": 0.18, "wavenumbers_cm-1": "27i 25 38 39 52 58 63 70 91 96 147 170 243 251 258 304 315 374 402 502 616 785 898 922 939 1004 1045 1148 1157 1202 1298 1306 1347 1360 1371 1428 1434 1445 1450 2833 2847 2910 2919 2923 2982 2988 2991 2995", "structure_Å": "Al1 0.00 0.00 1.27; C2 -2.39 0.01 2.20; H3 -1.59 0.18 2.95; H4 -2.55 -1.09 2.21; C5 -3.64 0.73 2.78; H6 -4.43 0.75 2.00; C7 -4.20 -0.06 3.97; H8 -5.10 0.43 4.38; H9 -4.47 -1.08 3.67; H10 -3.45 -0.13 4.77; C11 -3.33 2.17 3.17; H12 -4.24 2.69 3.50; H13 -2.90 2.74 2.33; H14 -2.60 2.20 4.00; I15 0.64 2.18 2.75; I16 0.69 -2.12 2.72; Zr(s) 0.12 0.07 -1.48; Al(s) -0.37 2.57 0.00; Al(s) -2.38 0.54 0.17; Al(s) 0.70 -2.57 -0.22"}}, "notes": ["Al(CH3CH(CH2)CH3)I2* has no energy, as it relaxed to Al(CH3CH(CH2)CH3)I* + I*.", "No barrier was sought between the gas and its adsorbed state."], "run_times": ["a search for a fragment's poses with the learned potential PET-MAD (100 atoms): 796 s on 16 vCPUs (AMD EPYC).", "a search for a step's saddles with the learned potential PET-MAD (100 atoms): 1,663 s on 16 vCPUs (AMD EPYC).", "rev-vdW-DF2 search for a saddle and its ends in our DFT code, with the learned potential PET-MAD choosing the steps, 2 runs (100 atoms): 843 to 1,427 s each on 16 vCPUs (Intel Xeon).", "rev-vdW-DF2 relaxation of a slab in our DFT code (84 atoms): 34 s on 16 vCPUs (Intel Xeon).", "rev-vdW-DF2 single point on a slab in our DFT code, with a search for lower electronic states, 3 runs (84 to 100 atoms): 20 to 433 s each on 16 vCPUs (AMD EPYC, Intel Xeon).", "r²SCAN+rVV10 single point on a slab in our DFT code, with a search for lower electronic states, 2 runs (84 to 100 atoms): 112 to 141 s each on 16 vCPUs (AMD EPYC).", "optB88-vdW single point on a slab in our DFT code, with a search for lower electronic states, 2 runs (84 to 100 atoms): 71 to 166 s each on 16 vCPUs (AMD EPYC, Intel Xeon).", "RPBE single point on a slab in our DFT code, with a search for lower electronic states, 2 runs (84 to 100 atoms): 30 to 51 s each on 16 vCPUs (AMD EPYC).", "searches for saddles and their ends with a learned potential, and not DFT (100 atoms): 13 s on one shared H100.", "rev-vdW-DF2 force constants of an adsorbate by finite differences in our DFT code, 3 runs (100 atoms): 819 to 1,613 s each on 16 vCPUs (Intel Xeon)."]}